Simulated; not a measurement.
{"formula": "HfP2O6F2", "space_group": "P-3m1", "property": "relaxed structure and formation energy", "method": {"name": "r²SCAN+rVV10", "program": "dft", "known_error": "On layered crystals in our tests, it missed measured formation enthalpies by 0.08 eV per atom and volumes by 1.9% on average. Its competing phases and elements may have used any of our builds. Put on one zero, their energies agreed within 0.13 meV per atom in nine of ten, but about one magnetic run in fifty ended in another state."}, "notes": ["The values with spin–orbit coupling rest on a further run, with no atom moved. All the others leave it out.", "The hull is built from a list of measured and predicted phases of these elements, in the same method. Most of those were relaxed by a learned potential and then loosely by DFT, which in a few left the potential's cell as it was.", "In our tests the cohesive energies of 22 transition metals missed by 0.4 eV per atom on average, and a compound carries its elements' errors in proportion.", "The formation energy is relative to hcp Hf, black P (measured enthalpies usually start from red P or else from white P, which lies higher), O₂ molecules and F₂ molecules.", "Our list of phases has no other structure of this formula, so none was compared.", "The gap in r²SCAN+rVV10 is typically 20 to 30% too narrow, by our tests."], "structure": {"cell": {"a": 5.431, "c": 5.721}, "sites": [["Hf", "1a", 0, 0, 0], ["P", "2d", "1/3", "2/3", 0.275], ["O", "6i", 0.1788, 0.8212, 0.2051], ["F", "2d", "1/3", "2/3", 0.5457]], "relaxed_in": "r²SCAN+rVV10", "before_relaxation": {"source": "a calculated one, made by putting other elements into a structure from the Materials Project or the Crystallography Open Database and relaxing it with the learned potential PET-OMat", "space_group": "P-3m1", "cell": {"a": 5.459, "c": 6.468}, "sites": [["Hf", "1a", 0, 0, 0], ["P", "2d", "1/3", "2/3", 0.2453], ["O", "6i", 0.1785, 0.8215, 0.1823], ["F", "2d", "1/3", "2/3", 0.4876]]}}, "values": {"formation_energy_eV_per_atom": -3.007, "energy_above_hull_meV_per_atom": 0, "cohesive_energy_eV_per_atom": 5.98, "band_gap_eV": 5.47, "gap_is_direct": true, "least_direct_gap_eV": 5.47, "density_g_per_cm3": 4.26, "volume_Å3_per_atom": 13.28, "magnetic_order": "none", "formation_energy_with_spin_orbit_eV_per_atom": -3.006, "band_gap_with_spin_orbit_eV": 5.44, "least_direct_gap_with_spin_orbit_eV": 5.44, "dimensions_of_bonding": 2, "is_polar": false, "nearest_neighbours_Å": {"P–O": 1.51, "P–F": 1.55, "Hf–O": 2.05}, "neighbours": {"Hf": "6 O at 2.05 Å [HfO₆ octahedron]", "P": "3 O at 1.51 Å and 1 F at 1.55 Å", "O": "1 P at 1.51 Å and 1 Hf at 2.05 Å (P–O–Hf 160°)", "F": "1 P at 1.55 Å"}, "lowest_mixture_of_other_formulas": [{"formula": "HfP2O7", "space_group": "P2_1/c", "share_of_atoms": 0.727, "formation_energy_eV_per_atom": -2.908, "structure_is_from": "the Materials Project"}, {"formula": "POF3", "space_group": "P-3m1", "share_of_atoms": 0.182, "formation_energy_eV_per_atom": -2.673, "structure_is_from": "Alexandria"}, {"formula": "HfF4", "space_group": "P2_1/c", "share_of_atoms": 0.091, "formation_energy_eV_per_atom": -4.119, "structure_is_by_analogy": true}], "energy_above_that_mixture_meV_per_atom": -32}, "notes_on_the_results": {"notes": ["DFT reaches this structure both by itself and after a learned potential has taken the relaxation's first steps. No distortion of lower symmetry was looked for, except any that an order of spins or orbitals brings, so the crystal may be unstable against one.", "Through its 6 O, Hf shares corners with 6 P. Through its 3 O and 1 F, P shares corners with 3 Hf.", "The strongest bonds, judged by their lengths, form layers, and the shortest contact between those is O–F at 3.07 Å.", "The HfF₄ in the mixture lies 9 meV per atom below a measured form, which is in space group C2/c (COD 1539700).", "The relaxed crystal is itself among the listed phases, one from OQMD.", "No moments survive from a start with parallel spins.", "The band gap is direct, at Γ."]}, "run_times": {"relaxation_and_ground_state": ["r²SCAN+rVV10 single point, 3 runs (11 atoms): from 5 s (4×4×4 k-mesh) to 8 s (72 k-points, spin-polarised) on 4 vCPUs (AMD EPYC), summing to 21 s.", "r²SCAN+rVV10 relaxation, 3 runs (11 atoms): from 10 s (4×4×4 k-mesh, 6 steps) to 13 s (72 k-points, 8 steps) on 4 vCPUs (AMD EPYC), summing to 34 s.", "r²SCAN+rVV10 relaxation (11 atoms, 336 k-points, 2 steps): 5 s on 16 vCPUs (AMD EPYC).", "r²SCAN+rVV10 single point with band energies, 2 runs (11 atoms, 72 k-points): 4 s (bands at 4 k-points) and 10 s (bands at 78 k-points) on 4 vCPUs (AMD EPYC).", "r²SCAN+rVV10+SOC single point with band energies (11 atoms, 4×4×4 k-mesh, bands at 7 k-points): 4 s on 16 vCPUs (AMD EPYC).", "Together these used 7.0 vCPU-minutes."]}}